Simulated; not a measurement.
{"material": "amorphous SiO₂/largely crystalline HfO₂ with an oxide layer of 50% Ac and 50% Tl, at 3.6×10¹⁴ cations/cm²", "family": "thinner and thicker dipole layers between amorphous silica and largely crystalline hafnia", "design": {"dopant": "Ac", "codopant": "Tl", "share": 50, "cations": 4}, "added_cations_1e14_per_cm2": {"Ac": 1.81, "Tl": 1.81}, "method": "Learned potentials made this structure. NEP89 quenched the two films, and PET-MAD relaxed them, and then, with every mass set to 25 u, melted the middle of the stack at 5000 K, held it at 3200 K for 4.5 ps, cooled it to 1400 K in 9 ps and then to 100 K, and relaxed it. r²SCAN at 500 eV (PAW, Γ point, dipole correction) then relaxed it for up to 12 steps, towards 0.12 eV/Å. Atoms tagged 0 stayed where the potentials put them, and those tagged 2 moved as one body. The undoped stacks' and crystalline oxides' values were calculated beforehand in the DFT code, with the same PAW files. A threshold shift is the vacuum step of a blank, which is the same stack with a layer of HfO₂, less this stack's. The blank's layer has as many cations as this one. What HSE06 adds to the blank is taken from a blank with eight. No cell was tested for whether bonds still join the silica to the hafnia.", "check_against_measurements": "At this dose the method failed its check. With La, Al and Y, mean shifts from the blank were 0.165 V off, where predicting no shift gives 0.166, though the three came out in the measured order. From the stack with no layer, which wasn't the check's zero, they were 0.05 V off. The measured values were interpolated or scaled from other doses, and the other elements and quantities are unchecked at this one. No measured shift was compared for Ac. No measured shift was compared for Tl.", "limits": "There is no silicon channel, gate metal or fixed charge, and the layer was put at the interface by hand. The potentials have no explicit long-range electrostatics. PET-MAD's energies favour large dipoles more than r²SCAN's do, so it probably exaggerates differences between layers. The slab's free faces can set its gap. The melt's height is fixed by an assumed volume for each oxide, which the added thickness mostly repeats.", "note": "This is one small glass. Its step scatters from glass to glass by 0.6 to 1.2 V, depending on the layer, so only the mean of many is a prediction. A state's shares are as the DFT code divides it among the atoms, and another division would give other shares.", "zero_of_the_shifts": "The blank only adds HfO₂ to HfO₂, which should shift nothing, yet its vacuum step lies 0.21 ± 0.05 V from that of the stack with no layer, for an unknown cause. So the zero of these shifts is unsure by about that much, and those from the blank were mostly more negative than the measured ones.", "threshold_shift_of_all_cells_V": {"mean": -0.551, "standard_error": 0.073, "cells": 127, "mean_from_the_stack_with_no_layer": -0.332}, "r2SCAN": {"vacuum_step_hafnia_less_silica_eV": -0.871, "slab_gap_eV": 4.328, "highest_filled_state_shares": {"Si": 0.01, "O": 0.69, "Hf": 0.02, "Ac": 0.01, "Tl": 0.27}, "lowest_empty_state_shares": {"Si": 0.0, "O": 0.41, "Hf": 0.59, "Ac": 0.0, "Tl": 0.0}, "threshold_shift_V": -0.785, "largest_force_left_eV_per_angstrom": 0.058, "dopants": {"Ac": {"effective_coordination_number": 5.05, "oxygen_bond_angstrom": 2.531, "share_of_its_oxygens_on_Si": 0.18, "share_of_its_oxygens_on_Hf": 0.91}, "Tl": {"effective_coordination_number": 4.0, "oxygen_bond_angstrom": 2.726, "share_of_its_oxygens_on_Si": 0.57, "share_of_its_oxygens_on_Hf": 0.43}}, "Si_O_Si_bridges": 46, "oxygens_on_one_Si": 4, "O_O_bonds": 0}, "structure_from_the_learned_potentials": {"cell_angstrom": [10.5, 10.5, 28.0], "elements": "Si O O Si O O Si O O O O O O O O O O O Si Si O Si O O O O Si Si O O Si O O Si Si O Si O Si Si O O O O Si Si O O O O O O O Si Si O O O Si Si Si O O Si O O O Si O O O Si O O O O Hf O O O O Hf O O O O Hf O O O O O O Hf O Hf O O Hf O O O O Hf Hf Hf Hf Hf O Hf Hf Hf Hf O Hf Hf Hf O Hf O O O O Hf O Hf O O O O O O O O O O Hf O O Hf O Hf O O Ac O Ac Tl O O O Tl", "tags": "00100110100011011001000010011011101100100111100001101101110010010111010111121121111211222212122221221222112121112122112211122111221212221122211211111111", "positions_angstrom": [[9.808, 4.388, 6.042], [6.827, 3.411, 7.836], [9.661, 6.38, 12.188], [0.954, 9.727, 6.49], [6.502, 7.398, 5.494], [5.0, 6.829, 9.881], [3.02, 4.505, 9.19], [2.878, 5.903, 8.398], [8.631, 7.423, 9.847], [0.759, 0.532, 5.504], [5.803, 4.938, 6.046], [9.678, 7.114, 7.497], [5.541, 5.555, 12.326], [4.243, 1.007, 11.558], [9.866, 4.404, 7.657], [3.004, 8.294, 9.337], [9.526, 1.421, 11.973], [4.779, 7.23, 7.331], [6.358, 0.833, 6.478], [8.618, 0.215, 11.25], [8.28, 4.0, 5.648], [10.03, 7.358, 5.934], [0.396, 3.266, 5.549], [7.738, 0.859, 7.376], [6.188, 4.548, 10.112], [0.888, 8.255, 5.808], [6.811, 3.658, 6.239], [9.963, 6.891, 10.644], [2.162, 9.944, 11.222], [4.859, 0.7, 7.194], [0.068, 4.2, 9.078], [2.913, 7.54, 12.003], [5.898, 2.825, 12.318], [3.263, 0.778, 7.628], [5.815, 3.385, 9.059], [3.548, 4.832, 10.721], [3.914, 7.117, 8.674], [10.159, 9.804, 7.512], [5.782, 1.548, 11.333], [6.037, 6.415, 6.689], [4.265, 3.652, 8.655], [9.637, 5.052, 14.555], [5.932, 1.96, 9.78], [1.631, 3.757, 9.011], [5.063, 5.507, 10.789], [0.844, 1.93, 6.354], [7.196, 6.24, 7.847], [6.655, 10.052, 5.496], [10.175, 5.834, 5.368], [1.624, 1.968, 11.289], [0.004, 5.586, 9.882], [2.39, 1.992, 6.917], [0.656, 7.964, 10.666], [2.776, 0.883, 10.811], [7.415, 8.677, 5.891], [9.063, 9.413, 12.037], [9.939, 3.058, 10.033], [3.092, 0.968, 9.229], [9.21, 0.554, 8.023], [8.287, 7.394, 8.266], [0.077, 2.522, 11.429], [6.299, 2.237, 5.633], [8.869, 8.301, 5.246], [2.246, 8.351, 10.81], [10.222, 1.77, 7.554], [7.933, 4.405, 12.712], [7.009, 0.514, 11.572], [6.342, 4.249, 12.973], [7.6, 8.695, 7.533], [8.954, 0.331, 9.631], [2.43, 9.941, 7.158], [9.438, 4.946, 12.97], [3.922, 9.882, 16.685], [1.13, 6.903, 17.587], [3.756, 7.5, 18.071], [6.314, 9.085, 22.742], [4.726, 3.561, 18.801], [8.778, 2.739, 17.84], [2.816, 9.088, 22.744], [0.477, 4.285, 16.76], [8.333, 5.74, 17.136], [2.207, 0.571, 16.032], [4.254, 6.939, 15.56], [4.56, 6.682, 20.74], [1.135, 6.994, 14.972], [6.372, 8.107, 17.581], [4.559, 2.685, 22.316], [9.812, 6.646, 22.701], [1.062, 9.407, 20.931], [2.812, 3.833, 22.754], [0.474, 0.718, 14.916], [6.31, 1.392, 22.687], [1.37, 9.386, 17.082], [2.813, 0.022, 21.211], [1.055, 1.437, 20.731], [6.314, 0.023, 21.214], [4.558, 1.432, 20.73], [6.895, 2.069, 15.93], [9.814, 0.027, 21.217], [9.814, 9.09, 22.749], [2.376, 9.359, 14.661], [4.563, 9.405, 20.925], [8.063, 1.436, 20.735], [4.564, 7.939, 22.321], [0.979, 3.489, 18.501], [8.065, 4.462, 18.625], [1.06, 2.685, 22.321], [2.551, 7.927, 16.1], [6.307, 3.833, 22.744], [1.167, 8.482, 18.84], [8.347, 8.75, 17.531], [10.218, 6.128, 16.264], [8.065, 7.939, 22.322], [9.276, 8.038, 15.956], [6.311, 5.273, 21.22], [2.811, 5.274, 21.226], [4.577, 9.386, 18.418], [8.343, 0.099, 17.039], [1.063, 7.941, 22.326], [9.81, 1.394, 22.692], [6.257, 10.419, 19.009], [2.774, 9.825, 19.212], [6.065, 5.342, 18.973], [9.812, 5.276, 21.227], [8.066, 6.685, 20.739], [5.053, 2.84, 15.714], [9.764, 8.907, 18.952], [6.636, 2.978, 19.138], [8.063, 4.159, 20.934], [8.067, 9.408, 20.929], [4.899, 1.936, 17.624], [2.813, 6.646, 22.697], [5.857, 4.22, 14.479], [2.808, 1.391, 22.682], [1.062, 4.16, 20.939], [6.316, 6.643, 22.692], [7.034, 1.451, 17.875], [1.283, 1.85, 17.41], [4.558, 4.156, 20.929], [8.061, 2.687, 22.321], [9.81, 3.836, 22.753], [5.234, 6.482, 17.235], [2.764, 4.178, 19.028], [1.058, 6.688, 20.743], [0.048, 9.046, 13.89], [3.453, 1.879, 15.139], [9.573, 2.455, 15.62], [4.599, 8.886, 13.38], [0.016, 3.786, 12.482], [9.942, 4.783, 19.2], [4.731, 4.445, 16.96], [2.757, 5.409, 13.46]]}, "structure_after_r2SCAN": {"cell_angstrom": [10.5, 10.5, 28.0], "elements": "Si O O Si O O Si O O O O O O O O O O O Si Si O Si O O O O Si Si O O Si O O Si Si O Si O Si Si O O O O Si Si O O O O O O O Si Si O O O Si Si Si O O Si O O O Si O O O Si O O O O Hf O O O O Hf O O O O Hf O O O O O O Hf O Hf O O Hf O O O O Hf Hf Hf Hf Hf O Hf Hf Hf Hf O Hf Hf Hf O Hf O O O O Hf O Hf O O O O O O O O O O Hf O O Hf O Hf O O Ac O Ac Tl O O O Tl", "tags": "00100110100011011001000010011011101100100111100001101101110010010111010111121121111211222212122221221222112121112122112211122111221212221122211211111111", "positions_angstrom": [[9.808, 4.388, 6.042], [6.827, 3.411, 7.836], [9.73, 6.41, 12.156], [0.954, 9.727, 6.49], [6.502, 7.398, 5.494], [4.997, 6.84, 9.877], [3.023, 4.506, 9.192], [2.878, 5.903, 8.398], [8.629, 7.417, 9.841], [0.759, 0.532, 5.504], [5.803, 4.938, 6.046], [9.678, 7.114, 7.497], [5.579, 5.596, 12.301], [4.258, 1.043, 11.554], [9.866, 4.404, 7.657], [3.019, 8.315, 9.306], [9.556, 1.424, 11.961], [4.779, 7.23, 7.331], [6.358, 0.833, 6.478], [8.628, 0.228, 11.244], [8.28, 4.0, 5.648], [10.03, 7.358, 5.934], [0.396, 3.266, 5.549], [7.738, 0.859, 7.376], [6.189, 4.569, 10.091], [0.888, 8.255, 5.808], [6.811, 3.658, 6.239], [9.989, 6.921, 10.613], [2.186, 9.955, 11.207], [4.859, 0.7, 7.194], [0.08, 4.216, 9.074], [2.885, 7.529, 11.962], [5.912, 2.875, 12.317], [3.263, 0.778, 7.628], [5.816, 3.393, 9.061], [3.559, 4.832, 10.718], [3.914, 7.117, 8.674], [10.159, 9.804, 7.512], [5.797, 1.585, 11.345], [6.037, 6.415, 6.689], [4.265, 3.652, 8.655], [9.668, 5.087, 14.495], [5.939, 1.975, 9.785], [1.637, 3.759, 8.992], [5.068, 5.519, 10.783], [0.844, 1.93, 6.354], [7.196, 6.24, 7.847], [6.655, 10.052, 5.496], [10.175, 5.834, 5.368], [1.64, 1.98, 11.264], [0.039, 5.614, 9.851], [2.39, 1.992, 6.917], [0.662, 8.015, 10.59], [2.798, 0.896, 10.81], [7.415, 8.677, 5.891], [9.063, 9.402, 11.981], [9.944, 3.077, 10.024], [3.108, 0.968, 9.224], [9.21, 0.554, 8.023], [8.287, 7.394, 8.266], [0.096, 2.53, 11.411], [6.299, 2.237, 5.633], [8.869, 8.301, 5.246], [2.256, 8.366, 10.774], [10.222, 1.77, 7.554], [7.988, 4.443, 12.584], [7.032, 0.564, 11.587], [6.41, 4.305, 12.936], [7.6, 8.695, 7.533], [8.951, 0.354, 9.622], [2.43, 9.941, 7.158], [9.481, 4.975, 12.918], [4.068, 9.916, 16.6], [1.224, 6.954, 17.506], [3.895, 7.497, 17.917], [6.423, 9.192, 22.599], [4.823, 3.618, 18.679], [8.874, 2.773, 17.723], [2.924, 9.195, 22.6], [0.587, 4.325, 16.648], [8.414, 5.788, 17.034], [2.349, 0.603, 15.92], [4.381, 6.979, 15.407], [4.669, 6.79, 20.596], [1.251, 6.982, 14.888], [6.488, 8.161, 17.464], [4.668, 2.792, 22.172], [9.921, 6.754, 22.557], [1.171, 9.514, 20.787], [2.921, 3.94, 22.61], [0.65, 0.748, 14.796], [6.419, 1.499, 22.543], [1.503, 9.42, 16.951], [2.922, 0.129, 21.067], [1.163, 1.544, 20.587], [6.423, 0.13, 21.07], [4.667, 1.539, 20.587], [6.982, 2.083, 15.796], [9.922, 0.134, 21.073], [9.923, 9.197, 22.605], [2.551, 9.352, 14.571], [4.672, 9.512, 20.781], [8.172, 1.543, 20.591], [4.673, 8.046, 22.177], [1.086, 3.534, 18.386], [8.164, 4.491, 18.503], [1.169, 2.792, 22.177], [2.677, 7.933, 16.01], [6.416, 3.941, 22.6], [1.268, 8.561, 18.723], [8.457, 8.815, 17.414], [10.317, 6.173, 16.191], [8.174, 8.046, 22.178], [9.398, 8.079, 15.866], [6.419, 5.38, 21.076], [2.92, 5.381, 21.083], [4.713, 9.381, 18.313], [8.438, 0.143, 16.898], [1.172, 8.048, 22.182], [9.919, 1.501, 22.548], [6.371, 10.475, 18.886], [2.898, 9.853, 19.087], [6.175, 5.407, 18.843], [9.921, 5.384, 21.084], [8.174, 6.792, 20.595], [5.154, 2.868, 15.617], [9.876, 9.03, 18.831], [6.728, 3.03, 19.008], [8.172, 4.266, 20.79], [8.175, 9.515, 20.785], [4.988, 1.993, 17.506], [2.922, 6.753, 22.553], [6.021, 4.313, 14.465], [2.917, 1.499, 22.538], [1.17, 4.267, 20.795], [6.424, 6.75, 22.548], [7.134, 1.499, 17.738], [1.442, 1.9, 17.295], [4.667, 4.263, 20.785], [8.169, 2.794, 22.177], [9.919, 3.943, 22.609], [5.39, 6.51, 17.072], [2.864, 4.236, 18.905], [1.167, 6.795, 20.599], [0.204, 9.059, 13.779], [3.596, 1.892, 14.987], [9.704, 2.471, 15.499], [4.705, 8.841, 13.324], [0.056, 3.797, 12.458], [10.045, 4.845, 19.063], [4.819, 4.494, 16.844], [2.787, 5.396, 13.486]]}, "run_times": ["melt and quench of 2 cells with the learned potential PET-MAD, 64 runs (152 atoms): 2,760 to 8,044 s each on 4 vCPUs (AMD EPYC).", "r²SCAN relaxation, 127 runs (152 atoms): 263 to 1,882 s each on 16 vCPUs (AMD EPYC, Intel Xeon).", "HSE06 single point, 4 runs (152 atoms): 665 to 1,235 s each on 16 vCPUs (AMD EPYC, Intel Xeon)."]}